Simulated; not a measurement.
{"formula": "Cd4BeTe5", "space_group": "I-4", "property": "orbital make-up of the electronic states", "method": {"name": "r²SCAN+rVV10, with Löwdin's projections of the states", "program": "our DFT code", "known_error": "In our tests on 61 crystals, our DFT code and VASP agreed within 0.05 eV on a centre and 1 point on a share nine times in ten, but another choice of orbitals often changes a share by 10 to 60% of itself, and typically moves a centre by 0.1 eV, or by 0.3 for an early metal's d and 0.7 for a metal's p."}, "notes": ["Our DFT code projects the states on free atoms' orbitals, made orthogonal by Löwdin's method, and our own script averages over energy, so counts and shares are approximate.", "A shell's centre is the mean energy of the middle 80% of its filled states, over all its element's atoms, and its marks are the means around their 10% and 90% points. Its count includes its share of the bonds, so a formally empty shell has one too.", "In our tests against measurement (in arXiv:1505.05245 and arXiv:2007.11150), r²SCAN put the d states of Zn and Cd 1.6 to 3.2 eV too high.", "Energies are from the valence-band top, and states are counted down to −17 eV. A shell may have gaps between its marks, so its centre is a mean and needn't be a level. Weight in a distant band can pull a mark far out, and the centre too.", "The shares of the highest filled and the lowest empty state are means over any states that are degenerate with them. Those within 0.3 eV can differ, since a flatter band nearby can outweigh that state.", "These states are calculated without spin–orbit coupling, which would split Te 5p.", "The remaining notes are on the crystal's structure and ground state.", "The gap in r²SCAN+rVV10 is typically 20 to 30% too narrow, by our tests.", "With spin–orbit coupling a gap in r²SCAN+rVV10 is usually too narrow, so it needn't be nearer the real one than the gap without."], "caution": "Some of these results are doubtful; see the notes after them.", "structure": {"cell": {"a": 9.977, "c": 6.362}, "sites": [["Cd", "8g", 0.1027, 0.2914, 0.4993], ["Be", "2a", 0, 0, 0], ["Te", "2c", 0, 0.5, 0.25], ["Te", "8g", 0.0872, 0.817, 0.7801]], "relaxed_in": "r²SCAN+rVV10", "starting_structure": "a calculated one, made by putting other elements into a structure from the Materials Project or the Crystallography Open Database and relaxing it with the learned potential PET-OMat"}, "values": {"filled_shells": {"Cd 4d": {"electrons_per_atom": 10.0, "centre_eV": -8.34, "lower_mark_eV": -8.5, "upper_mark_eV": -8.0}, "Te 5s": {"electrons_per_atom": 1.8, "centre_eV": -10.85, "lower_mark_eV": -11.4, "upper_mark_eV": -7.4}, "Te 5p": {"electrons_per_atom": 4.9, "centre_eV": -2.12, "lower_mark_eV": -4.4, "upper_mark_eV": -0.7}}, "shares_within_0.3_eV_of_the_valence_band_top_percent": {"Te 5p": 93, "Cd 4d": 3, "the rest": 4}, "shares_within_0.3_eV_of_the_conduction_band_bottom_percent": {"Te 5s": 25, "Te 5p": 12, "the rest": 63}, "shares_of_the_highest_filled_state_percent": {"Te 5p": 94, "Cd 4d": 4, "the rest": 3}, "shares_of_the_lowest_empty_state_percent": {"Te 5s": 29, "Te 5p": 3, "the rest": 68}}, "ground_state": {"method": "r²SCAN+rVV10", "program": "our DFT code", "energy_above_hull_meV_per_atom": 11, "magnetic_order": "none"}, "notes_on_the_results": {"notes": ["The rest of the states lies in shells that aren't named, such as most elements' outer s, or in no orbital, as between the atoms. At the conduction-band bottom it is so large that the named shells are a poor description. Most metals' empty p shells aren't projected on, so their neighbours' counts and shares take in part of that weight."]}, "run_times": {"this_property": ["Our DFT code, r²SCAN+rVV10 single point with density of states (10 atoms, 5×5×5 k-mesh, 11×11×11 k-mesh for the density of states): 54 s on 16 vCPUs (AMD EPYC)."]}}